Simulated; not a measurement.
{"formula": "Ru2GaP", "space_group": "P4/mmm", "property": "Bader charges", "method": {"name": "r²SCAN, with Bader's analysis of the density", "program": "our DFT code", "known_error": "In our tests on over 100 crystals, our DFT code's and VASP's mean charges of an element differed by 0.01 e in the median, and by about 0.3 e at most, in perchlorates, where our DFT code's match a calculation with all the electrons."}, "notes": ["A Bader charge is not an oxidation state: in a salt it's usually smaller, and in an alloy it also counts how the atoms share the space.", "Our own script averages the atoms' charges, and gives any maximum of the density on a bond between two like atoms of a non-metal or metalloid to those atoms.", "Electrons between the atoms, as in an electride, count as an atom's unless the density has a maximum there."], "values": {"mean_charges_e": {"Ru": -0.23, "Ga": 0.53, "P": -0.07}, "mean_basin_volumes_Å3": {"Ru": 14.4, "Ga": 11.0, "P": 11.7}}, "structure": {"cell": {"a": 2.927, "c": 6.013}, "sites": [["Ru", "2g", 0, 0, 0.2678], ["Ga", "1c", 0.5, 0.5, 0], ["P", "1d", 0.5, 0.5, 0.5]], "relaxed_in": "r²SCAN", "starting_structure": "a calculated one from the Alexandria database"}, "ground_state": {"method": "r²SCAN", "program": "our DFT code", "energy_above_hull_meV_per_atom": 117, "magnetic_order": "none"}, "run_times": {"this_property": ["Our DFT code, r²SCAN single point with Bader charges (4 atoms, 4,046 k-points): 25 s on 4 vCPUs (Intel Xeon)."]}}